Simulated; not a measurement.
{"formula": "YMo2Fe2", "space_group": "I4/mmm", "property": "plasma frequency and Fermi velocity", "method": {"name": "r²SCAN", "program": "The DFT code and BoltzTraP2 26.3.1", "known_error": "In our tests on 28 metals, its plasma frequencies missed the measured ones by 13% in the median and were mostly too high, most of all in the magnets Fe and FeSn, at 1.7 and 2.6 times the measured."}, "notes": ["BoltzTraP2 interpolated the bands from 264 irreducible k-points. The sums over the Fermi surface are at 300 K, without spin–orbit coupling. The plasma frequency is Drude's, unscreened. All electrons are taken to have one mean free path λ, which isn't calculated. Correlations that make electrons heavier are left out.", "These are the figures of the magnetic order that is given, and can change much with that order.", "The remaining notes are on the crystal's structure and ground state.", "r²SCAN puts the magnetic metals Cr, Fe and Co too low in energy beside many of their compounds, so one that has been made can seem unstable, most of all where that element is among its competing phases.", "r²SCAN can give a metal moments that are too large, or that the real one lacks, and can choose the wrong order."], "structure": {"cell": {"a": 4.153, "c": 9.798}, "sites": [["Y", "2a", 0, 0, 0], ["Mo", "4d", 0, 0.5, 0.25], ["Fe", "4e", 0, 0, 0.3757]], "relaxed_in": "r²SCAN", "starting_structure": "a calculated one from the Alexandria database"}, "values": {"plasma_frequency_eV": 3.67, "rms_fermi_velocity_1e5_m_per_s": 3.32, "resistivity_times_mean_free_path_1e-16_ohm_m2": 12.9, "lowest_plasma_frequency_eV": 3.22, "highest_plasma_frequency_eV": 3.88, "resistivity_times_mean_free_path_along_best_axis_1e-16_ohm_m2": 11.8, "resistivity_times_mean_free_path_along_worst_axis_1e-16_ohm_m2": 15.7}, "ground_state": {"method": "r²SCAN", "program": "dft", "energy_above_hull_meV_per_atom": 279, "magnetic_order": "antiferromagnetic"}, "notes_on_the_results": {"notes": ["The plasma frequency is 3.88 eV in the ab plane and 3.22 along c, with a root mean square of 3.67. On their own k-mesh, these sums have 0.79 states per eV and atom at the Fermi level.", "The resistivity times λ is 11.8 × 10⁻¹⁶ Ω m² in the ab plane and 15.7 along c, with a harmonic mean of 12.9."]}, "run_times": {"this_property": ["r²SCAN single point with band energies (5 atoms, 1,125 k-points, bands at 89 k-points, spin-polarised): 23 s on 4 vCPUs (AMD EPYC).", "r²SCAN single point with band energies, 2 runs (5 atoms, 1,125 k-points, spin-polarised): 14 s (bands at 264 k-points) and 18 s (bands at 320 k-points) on 16 vCPUs (AMD EPYC).", "BoltzTraP2, band interpolation and Boltzmann transport, 2 runs (5 atoms, 10 bands): 5 s (89 irreducible k-points) and 6 s (264 irreducible k-points) on 4 vCPUs (Intel Xeon).", "Together these used 11 vCPU-minutes."]}}